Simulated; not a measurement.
{"formula": "KPuSnCl6", "space_group": "P4_2nm", "property": "magnetic ordering temperature, exchange couplings and magnons", "method": {"name": "r²SCAN+U (U = 1 eV on Pu) fit to collinear orders' energies, with a classical Monte Carlo", "program": "The DFT code and UppASD 6.0.2", "known_error": "Our tests had too few crystals with such spins to give its error."}, "notes": ["These values belong to the calculated collinear order, which may well not be the real one, and another order would have others.", "The couplings are from the energies of collinear orders, with the relaxed crystal held. 11 runs were made, in cells of up to 36 atoms. The k-meshes have 8 to 16 points.", "The Curie–Weiss temperature is much rougher than an ordering temperature, and can have the wrong sign where couplings compete.", "With the same couplings, quantum spins S would have mean-field and Curie–Weiss temperatures (S + 1)/S times as large as these classical ones.", "With a U the couplings and magnons may still be too strong. Classical spins order too low, which can hide that in the temperature.", "The remaining notes are on the crystal's structure and ground state.", "With spin–orbit coupling a gap in r²SCAN+U is usually too narrow, so it needn't be nearer the real one than the gap without.", "r²SCAN+U can choose the wrong magnetic order, or give one to a crystal that really has none."], "caution": "Some of these results are doubtful; see the notes after them.", "structure": {"cell": {"a": 6.73, "c": 13.192}, "sites": [["K", "2a", 0, 0, 0], ["Pu", "2a", 0, 0, 0.3343], ["Sn", "2a", 0, 0, 0.6687], ["Cl", "4c", 0.1815, 0.1815, 0.4942], ["Cl", "4c", 0.2009, 0.2009, 0.1855], ["Cl", "4c", 0.21, 0.21, 0.8209]], "relaxed_in": "r²SCAN+U (U = 1 eV on Pu)", "starting_structure": "a calculated one from the Alexandria database"}, "values": {"curie_temperature_K": null}, "ground_state": {"method": "r²SCAN+U", "program": "dft", "energy_above_hull_meV_per_atom": 53, "magnetic_order": "ferromagnetic", "kind_of_order_is_decided_in_this_method": false}, "notes_on_the_results": {"notes": ["Because of the f moments of Pu, none of the figures below is given as a value.", "They are fitted to E = −Σ J e·e over pairs of unit vectors, so a positive J favours parallel spins. There are 3 couplings, out to 8.1 Å, which take in those of longer bonds. Of the couplings, 1 is too small to tell from none, and taken as none. The fit misses the energies by 0.00 meV per spin, where those energies span 0.14 meV per spin. The spins are Pu 5.0 μB, by the orders' net moments. Spin–orbit coupling is left out, and the functional describes the f moments of Pu badly, so what follows may be far from the truth.", "The chief couplings in meV, each with the first atom's number of such neighbours: Pu–Pu +0.03 (4 at 8.13 Å), 0.00 (4 at 8.13 Å).", "All of one atom's couplings add up to: Pu +0.13 meV.", "In the model this order is stable against every small turn, so no spiral, canting or other order lies lower.", "In a classical Monte Carlo (UppASD) it orders at 0.36 K, against 0.51 K in mean field. The order's stiffness depends on distant couplings, which stand in for all longer ones, so the Monte Carlo's figure is rough. The Curie–Weiss temperature is +0.51 K for these classical spins.", "Magnons, by UppASD's linear spin-wave theory without anisotropy: their band is 0.10 meV wide, and the stiffness D of ħω = Dq² is 0.46 meV Å², the geometric mean of three principal values that run from 0.30 to 1.1. That is an exchange stiffness A of 0.00 pJ/m. But the long waves depend too much on distant couplings for that to be given as a value.", "The remaining notes are on the crystal's structure and ground state.", "The ground state's moments on plutonium are the spins alone, without the orbital moments that spin–orbit coupling brings. The real moments on plutonium, and their order, may be quite different, or they may vanish.", "The magnetic order is undecided, since the lowest states are too close to rank with confidence."]}, "run_times": {"this_property": ["r²SCAN+U single point, 6 runs (spin-polarised): from 2.4 min (18 atoms, 16 k-points) to 7.8 min (36 atoms, 9 k-points) on 4 vCPUs (Intel Xeon), summing to 27 min.", "r²SCAN+U single point, 5 runs (36 atoms, spin-polarised): from 74 s (8 k-points) to 2.4 min (16 k-points) on 16 vCPUs (Intel Xeon), summing to 9.6 min.", "UppASD, classical Heisenberg Monte Carlo temperature scan with the model's ground state and spin waves (2 spins and 8 couplings per cell, supercells of some thousands of spins): 14 s on 16 vCPUs (Intel Xeon).", "Together these used 4.4 vCPU-hours."]}}